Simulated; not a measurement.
{"guest": "Si", "face": "NiAl(100)", "about": "Si in place of Al, from the face inwards. That bears on whether it gathers at the face of a growing film of NiAl, or is buried in it. The face was cut from the crystal with a = 2.88 Å, with Al outermost.", "method": "Plane-wave PAW DFT in VASP 6.6.1, with its usual datasets at 450 eV. rev-vdW-DF2 made the structures, from the proposals of the learned potential PET-MAD. RPBE, BEEF-vdW and r²SCAN+rVV10 are single points on those, with all lengths scaled to each one's own lattice. The face is an ideal one, in a small cell with no other defect, and energies are electronic unless they say otherwise. The slab is Al40Ni32, 11.5 Å thick with its lowest 24 atoms held, in a cell of 0.66 nm² by 25 Å. Its k-mesh is 3×3 for structures and 4×4 shifted for energies, which are extrapolated from a Gaussian smearing of 0.2 eV, and have a dipole correction. The slab's runs have no spin, and each state was tested for a magnet from one start in rev-vdW-DF2. Against rev-vdW-DF2's, lengths are +1.3% in RPBE, +0.7% in BEEF-vdW, -0.7% in r²SCAN+rVV10. The guest is counted from solid Si, and the atom that it replaces from solid Al, which needn't be in equilibrium with this compound.", "search": "One Al atom was replaced in each of 3 of its planes. At each site, PET-MAD relaxed 32 starts up to 1.5 Å off the site, and DFT the lowest one or two that stayed within 2.4 Å of it and left the other atoms on theirs. Any structure in which whole planes of the film had slid was set aside, even if lower, since these values are for the unfaulted film. The guest may be lower between the atoms, on top of the face, or where a neighbour has filled the site, none of which is sought here, and nor is any barrier.", "known_errors": ["Our check against measurements, mostly quoted ones, had only lone atoms in pure metals, with no halogen and only two on a lattice site. It added the interstitials' zero-point energies. For the deepest H's energy against the enthalpy of solution in the bulk, in 14 cases (H), rev-vdW-DF2 was off by a mean 0.11 eV (24% of their mean size), and by 21% in the changes between them, which met our mark. The first figure is 42% in RPBE, 52% in BEEF-vdW and 23% in r²SCAN+rVV10. For the face's state against the deepest, beside the enthalpy of segregation, in 15 cases (C, S, Si and H), rev-vdW-DF2 was off by a mean 0.29 eV (23% of their mean size), and by 56% in the changes between them, which missed our mark. The first figure is 25% in RPBE, 25% in BEEF-vdW and 30% in r²SCAN+rVV10. Those on a lattice site were off by 0.70 eV (50%) and 0.75 eV (79%), against measurements that we had marked beforehand as weak.", "In random samples, the differences between a case's states and tops moved by a mean 0.01 eV (1% of their mean size) and at most 0.10 eV, in 174 cases, with two more k-points each way in rev-vdW-DF2. Lone atoms' formation energies then moved by a mean 0.01 eV (1% of their mean size) and at most 0.14 eV, in 171 cases. The Bader charges' grid wasn't tested.", "Our DFT code, a second code with its own datasets, differed on the energies between states and tops by a mean 0.02 eV (1% of their mean size) and at most 0.14 eV, in 122 cases, and in r²SCAN+rVV10 by a mean 0.02 eV (1% of their mean size) and at most 0.15 eV, in 122 cases. It didn't repeat the formation energies.", "On lattice sites, a larger slab moved those differences in rev-vdW-DF2 by a mean 0.11 eV (13% of their mean size) and at most 0.53 eV, in 18 cases, and the formation energies by a mean 0.09 eV (5% of their mean size) and at most 0.59 eV, in 20 cases.", "Between the atoms, a larger slab moved those differences in rev-vdW-DF2 by a mean 0.08 eV (4% of their mean size) and at most 0.37 eV, in 9 cases, and the formation energies by a mean 0.05 eV (4% of their mean size) and at most 0.20 eV, in 9 cases.", "With three times the starts, on the same potential, 1 of 119 states and 1 of 15 tops were new or over 0.05 eV lower."], "sites": [{"site_under_the_outermost_atoms_Å": 0.0, "the_guest_lies": "in the site", "formation_energy_eV": {"rev-vdW-DF2": 0.33, "RPBE": 0.3, "BEEF-vdW": 0.32, "r²SCAN+rVV10": 0.36, "range": "0.06 eV, 18% of their mean size", "signs": "agree"}, "energy_over_that_at_5.7_Å_eV": {"rev-vdW-DF2": -0.07, "RPBE": -0.1, "BEEF-vdW": -0.1, "r²SCAN+rVV10": -0.01, "range": "0.09 eV, of values near zero", "signs": "too near zero to tell"}, "in_rev-vdW-DF2": {"move_off_the_site_Å": 0.04, "height_over_the_clean_face's_outermost_atoms_Å": -0.04, "nearest_neighbours_Å": {"Ni": [2.42, 2.42, 2.42, 2.42], "Al": [2.82, 2.84, 2.85, 2.85, 2.86]}, "bader_charge_e": -0.27, "largest_move_of_a_film_atom_Å": 0.04, "it_and_its_neighbours_Å": "Si 0.00 0.00 -0.04; Ni 0.01 2.01 -1.38; Ni 2.02 0.01 -1.38; Ni 0.00 -2.01 -1.38; Ni -2.01 0.00 -1.39; Al 0.00 0.00 -2.86; Al -2.01 2.01 -0.01; Al 2.02 -2.01 -0.01; Al -2.02 -2.01 -0.01; Al 2.02 2.02 -0.01"}}, {"site_under_the_outermost_atoms_Å": 2.9, "the_guest_lies": "in the site", "formation_energy_eV": {"rev-vdW-DF2": 0.51, "RPBE": 0.51, "BEEF-vdW": 0.54, "r²SCAN+rVV10": 0.52, "range": "0.03 eV, 6% of their mean size", "signs": "agree"}, "energy_over_that_at_5.7_Å_eV": {"rev-vdW-DF2": 0.11, "RPBE": 0.12, "BEEF-vdW": 0.12, "r²SCAN+rVV10": 0.15, "range": "0.04 eV, 32% of their mean size", "signs": "agree"}, "in_rev-vdW-DF2": {"move_off_the_site_Å": 0.03, "height_over_the_clean_face's_outermost_atoms_Å": -2.89, "nearest_neighbours_Å": {"Ni": [2.42, 2.42, 2.42, 2.42, 2.43, 2.43, 2.43, 2.43], "Al": [2.86, 2.93, 2.93, 2.93, 2.93, 2.93]}, "bader_charge_e": 0.23, "largest_move_of_a_film_atom_Å": 0.14, "it_and_its_neighbours_Å": "Si 0.00 0.00 -2.89; Ni 1.97 0.00 -1.49; Ni 0.00 -1.97 -1.49; Ni -1.97 0.00 -1.49; Ni 0.00 1.97 -1.48; Ni -1.99 0.00 -4.28; Ni 0.00 1.99 -4.28; Ni 0.00 -1.99 -4.28; Ni 1.99 0.00 -4.28; Al 0.00 0.00 -5.75; Al -2.07 2.07 -2.87; Al 2.07 2.07 -2.87; Al -2.07 -2.07 -2.87; Al 2.07 -2.07 -2.87; Al 0.00 0.00 0.04"}}, {"site_under_the_outermost_atoms_Å": 5.7, "the_guest_lies": "in the site", "formation_energy_eV": {"rev-vdW-DF2": 0.4, "RPBE": 0.39, "BEEF-vdW": 0.43, "r²SCAN+rVV10": 0.37, "range": "0.06 eV, 15% of their mean size", "signs": "agree"}, "in_rev-vdW-DF2": {"move_off_the_site_Å": 0.02, "height_over_the_clean_face's_outermost_atoms_Å": -5.74, "nearest_neighbours_Å": {"Ni": [2.41, 2.41, 2.41, 2.41, 2.42, 2.42, 2.42, 2.42], "Al": [2.86, 2.89, 2.9, 2.91, 2.91, 2.91]}, "bader_charge_e": 0.23, "largest_move_of_a_film_atom_Å": 0.08, "it_and_its_neighbours_Å": "Si 0.00 0.00 -5.74; Ni 1.98 0.00 -4.37; Ni -1.98 0.00 -4.37; Ni 0.00 -1.98 -4.37; Ni 0.00 1.98 -4.37; Ni -1.99 0.00 -7.12; Ni 0.00 -1.99 -7.12; Ni 0.00 1.99 -7.12; Ni 1.99 0.00 -7.12; Al 0.00 0.00 -8.60; Al 0.00 0.00 -2.85; Al -2.05 -2.05 -5.74; Al -2.05 2.05 -5.74; Al 2.05 2.05 -5.74; Al 2.05 -2.05 -5.74"}}], "doubts": ["Some of these results are doubtful; see the notes after them."], "notes_on_the_results": {"doubts": ["The clean slab may be a magnet, as its test with spin gave no usable energy."]}, "run_times": ["rev-vdW-DF2 single points on a crystal at several volumes in VASP, 3 runs (1 to 2 atoms): 364 to 395 s each on 16 vCPUs (AMD EPYC).", "RPBE single points on a crystal at several volumes in VASP, 3 runs (1 to 2 atoms): 19 to 28 s each on 16 vCPUs (AMD EPYC).", "BEEF-vdW single points on a crystal at several volumes in VASP, 3 runs (1 to 2 atoms): 347 to 395 s each on 16 vCPUs (AMD EPYC).", "r²SCAN+rVV10 single points on a crystal at several volumes in VASP, 3 runs (1 to 2 atoms): 86 to 367 s each on 16 vCPUs (AMD EPYC).", "a search with the learned potential PET-MAD, 4 runs (72 atoms): 47 to 91 s each on 16 vCPUs (AMD EPYC, Intel Xeon).", "rev-vdW-DF2 relaxation of a slab in VASP, with the learned potential PET-MAD choosing the steps, 5 runs (72 atoms): 341 to 618 s each on 16 vCPUs (AMD EPYC, Intel Xeon).", "rev-vdW-DF2 single point on a slab in VASP, with Bader's charges by critic2, 4 runs (72 atoms): 406 to 525 s each on 16 vCPUs (AMD EPYC, Intel Xeon).", "RPBE, BEEF-vdW and r²SCAN+rVV10 single points on a slab in VASP, 4 runs (72 atoms): 2,121 to 2,916 s each on 16 vCPUs (AMD EPYC, Intel Xeon).", "rev-vdW-DF2 test for spin in VASP, 4 runs (72 atoms): 1,758 to 7,756 s each on 16 vCPUs (AMD EPYC, Intel Xeon)."]}